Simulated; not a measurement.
{"formula": "SrCu2O3", "space_group": "Cmmm", "property": "band gap and magnetic moments under pressure", "method": {"name": "r²SCAN, from cells of slightly less and more volume with the shape and atoms relaxed, at 0 K", "program": "dft", "known_error": "In our tests of r²SCAN on nine mostly stiff crystals without moments, the gap's dE/d ln V was on average 1.0 eV from the measured one and its dE/dP 7 meV per GPa, though a soft crystal's error per GPa can be many times that, and those tests say nothing of a magnet's slopes."}, "notes": ["The remaining notes are on the crystal's structure and ground state.", "The measured crystal that matches it was made under high pressure, and may be only metastable at normal pressure.", "r²SCAN can choose the wrong magnetic order, or give one to a crystal that really has none."], "caution": "Some of these results are doubtful; see the notes after them.", "structure": {"cell": {"a": 3.919, "b": 11.526, "c": 3.505}, "sites": [["Sr", "2a", 0, 0, 0], ["Cu", "4j", 0, 0.3347, 0.5], ["O", "2c", 0.5, 0, 0.5], ["O", "4j", 0, 0.1703, 0.5]], "relaxed_in": "r²SCAN", "starting_structure": "a calculated one from the Materials Project"}, "values": {"gap_slope_with_pressure_meV_per_GPa": 1.8, "gap_slope_with_log_volume_eV": -0.16, "least_direct_gap_slope_with_log_volume_eV": -0.39, "log_moment_slope_with_log_volume": 0.08, "hydrostatic_bulk_modulus_GPa": 89.6}, "ground_state": {"method": "r²SCAN", "program": "dft", "energy_above_hull_meV_per_atom": 8, "band_gap_eV": 1.1, "magnetic_order": "antiferromagnetic"}, "notes_on_the_results": {"notes": ["With 2% less and more volume (steps of 0.02 in ln V), and the shape and atoms relaxed, in the same magnetic order, the pressure changes by +1.87 and −1.72 GPa, which is a bulk modulus of 89.6 GPa. Each 1% of volume changes a by 0.18%, b by 0.11% and c by 0.71%.", "The r²SCAN gap changes by +3 meV when squeezed and by −4 meV when stretched, so dE/d ln V is −0.16 eV and dE/dP is 1.8 meV per GPa.", "The least direct gap changes by +7 meV when squeezed and by −8 meV when stretched, so its dE/d ln V is −0.39 eV and its dE/dP is 4.3 meV per GPa.", "The integral of the spin density's size, which is 0.24 μB per atom, changes by −0.16% when squeezed and by +0.16% when stretched, so d ln m/d ln V is 0.08.", "A slope of under 1 eV in the volume is within the method's error, so even its sign is unsure.", "The remaining notes are on the crystal's structure and ground state.", "The crystal's relaxation began in space group Pmmn with 12 atoms in the primitive cell, and ended within 0.03 Å of the higher symmetry of space group Cmmm.", "Without a U, the gap in r²SCAN of a compound with moments on an open d shell can be several times too narrow."]}, "run_times": {"this_property": ["r²SCAN relaxation in a fixed cell, 7 runs (24 atoms, 112 k-points, spin-polarised): from 39 s (2 steps) to 79 s (3 steps) on 16 vCPUs, summing to 6.2 min.", "r²SCAN single point with band energies, 3 runs (24 atoms, 112 k-points, spin-polarised): from 25 s (bands at 33 k-points) to 32 s (bands at 51 k-points) on 16 vCPUs (AMD EPYC), summing to 84 s.", "Together these used 2.0 vCPU-hours."]}}